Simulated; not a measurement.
{"series": "Core levels of the products of the adsorption of compounds of Zr on Si₀.₅Ge₀.₅(100), with OH on each dimer's Si and H on its Ge, on alternate sides of the row", "what_changes": "the ligands", "about": "These values are gathered from the members' own records, and the series may have further members that aren't given here. A pair of members is compared in the methods that have both. The methods disagree on it if two put it in opposite orders, each by more than any stated margin, and it's otherwise too close to tell if one is within that margin. Signs are counted likewise. A percentage is null where the mean size is within the margin. Agreement between methods doesn't show that they're right.", "quantities": [{"quantity": "Zr 3d5/2 binding energy from the clean face's vacuum level, in eV", "methods_and_checks": ["Plane-wave PAW DFT in VASP 6.6.1, as the difference of total energies with and without a core hole, corrected on a surface for the hole's periodic images. Each functional takes the same structure, which r²SCAN+rVV10 in our DFT code relaxed, mostly from a learned potential's proposal. Each element's binding energies are tied to one measured line, so the functionals' agreement on their size shows little, and it's their changes between members that test them. The runs have a frozen core, and on our test molecules r²SCAN's 2p shifts of Al, Si, P and S were on average 6 to 7% larger than all-electron PySCF's, by up to 0.6 eV, and some metals' were off by as large a share or more. A small shift whose initial- and final-state parts nearly cancel can be off by a larger one. A member with unlike atoms of an element gives the sort that its note names. Unless the quantity names an element, that atom can be of another element from one member to the next, as the one that binds comes first. Outside metals each face has its own zero, its vacuum level, so a change of binding energy between faces includes that of their potentials, and spectra wouldn't show it as it stands. Members can differ in their site and coverage, and their own records have the known errors."], "members": [{"member": "Zr(NMe2)4", "note": "3d5/2 of Zr in C8H25N4Zr, bonded to 4 N, and to O of the surface; its own record has a doubt; its sort is unchecked against measurements. Its energy was slow to settle, probably as electrons drifted into a level that the hole pulls down, so every functional's value may include some or all of that transfer.", "HSE06": 184.93, "PBEsol": 184.58}, {"member": "ZrCp(NMe2)3", "note": "3d5/2 of Zr in C11H24N3Zr, bonded to 3 N and 5 C, and to O of the surface; its own record has a doubt; its sort is unchecked against measurements. Its energy was slow to settle, probably as electrons drifted into a level that the hole pulls down, so every functional's value may include some or all of that transfer.", "HSE06": 185.14, "PBEsol": 184.83}]}, {"quantity": "shift of the named atom's line from the free molecule's, in eV", "methods_and_checks": ["Plane-wave PAW DFT in VASP 6.6.1, as the difference of total energies with and without a core hole, corrected on a surface for the hole's periodic images. Each functional takes the same structure, which r²SCAN+rVV10 in our DFT code relaxed, mostly from a learned potential's proposal. Each element's binding energies are tied to one measured line, so the functionals' agreement on their size shows little, and it's their changes between members that test them. The runs have a frozen core, and on our test molecules r²SCAN's 2p shifts of Al, Si, P and S were on average 6 to 7% larger than all-electron PySCF's, by up to 0.6 eV, and some metals' were off by as large a share or more. A small shift whose initial- and final-state parts nearly cancel can be off by a larger one. A member with unlike atoms of an element gives the sort that its note names. Unless the quantity names an element, that atom can be of another element from one member to the next, as the one that binds comes first. Outside metals each face has its own zero, its vacuum level, so a change of binding energy between faces includes that of their potentials, and spectra wouldn't show it as it stands. Members can differ in their site and coverage, and their own records have the known errors."], "members": [{"member": "Zr(NMe2)4", "note": "3d5/2 of Zr in C8H25N4Zr, bonded to 4 N, and to O of the surface; counted from free Zr(NMe2)4's Zr bonded to 4 N; its own record has a doubt; its sort is unchecked against measurements. Its energy was slow to settle, probably as electrons drifted into a level that the hole pulls down, so every functional's value may include some or all of that transfer.", "HSE06": -0.29, "PBEsol": -0.35}, {"member": "ZrCp(NMe2)3", "note": "3d5/2 of Zr in C11H24N3Zr, bonded to 3 N and 5 C, and to O of the surface; counted from free ZrCp(NMe2)3's Zr bonded to 3 N and 5 C; its own record has a doubt; its sort is unchecked against measurements. Its energy was slow to settle, probably as electrons drifted into a level that the hole pulls down, so every functional's value may include some or all of that transfer.", "HSE06": -0.26, "PBEsol": -0.36}]}, {"quantity": "N 1s binding energy from the clean face's vacuum level, in eV", "methods_and_checks": ["Plane-wave PAW DFT in VASP 6.6.1, as the difference of total energies with and without a core hole, corrected on a surface for the hole's periodic images. Each functional takes the same structure, which r²SCAN+rVV10 in our DFT code relaxed, mostly from a learned potential's proposal. Each element's binding energies are tied to one measured line, so the functionals' agreement on their size shows little, and it's their changes between members that test them. The runs have a frozen core, and on our test molecules r²SCAN's 2p shifts of Al, Si, P and S were on average 6 to 7% larger than all-electron PySCF's, by up to 0.6 eV, and some metals' were off by as large a share or more. A small shift whose initial- and final-state parts nearly cancel can be off by a larger one. A member with unlike atoms of an element gives the sort that its note names. Unless the quantity names an element, that atom can be of another element from one member to the next, as the one that binds comes first. Outside metals each face has its own zero, its vacuum level, so a change of binding energy between faces includes that of their potentials, and spectra wouldn't show it as it stands. Members can differ in their site and coverage, and their own records have the known errors."], "members": [{"member": "Zr(NMe2)4", "note": "1s of N in C8H25N4Zr, bonded to 2 C and Zr; its sort is unchecked against measurements", "r²SCAN": 402.11, "HSE06": 402.14, "PBEsol": 402.24}, {"member": "ZrCp(NMe2)3", "note": "1s of N in C11H24N3Zr, bonded to 2 C and Zr; its sort is unchecked against measurements", "r²SCAN": 401.75, "HSE06": 401.74, "PBEsol": 401.9}], "agreement": {"margin": 0.1, "all methods": {"on_each_member's_sign": {"agree": 2, "disagree": 0}, "on_each_pair's_order": {"agree": 1, "disagree": 0}}, "HSE06 against r²SCAN": {"on_each_member's_sign": {"agree": 2, "disagree": 0}, "on_each_pair's_order": {"agree": 1, "disagree": 0}, "mean_difference": 0.01, "mean_absolute_difference_as_percent_of_the_mean_size": 0.0, "mean_absolute_difference_in_changes_between_members_as_percent_of_their_mean_size": 11.1}, "PBEsol against r²SCAN": {"on_each_member's_sign": {"agree": 2, "disagree": 0}, "on_each_pair's_order": {"agree": 1, "disagree": 0}, "mean_difference": 0.14, "mean_absolute_difference_as_percent_of_the_mean_size": 0.0, "mean_absolute_difference_in_changes_between_members_as_percent_of_their_mean_size": 5.6}}}, {"quantity": "C 1s binding energy from the clean face's vacuum level, in eV", "methods_and_checks": ["Plane-wave PAW DFT in VASP 6.6.1, as the difference of total energies with and without a core hole, corrected on a surface for the hole's periodic images. Each functional takes the same structure, which r²SCAN+rVV10 in our DFT code relaxed, mostly from a learned potential's proposal. Each element's binding energies are tied to one measured line, so the functionals' agreement on their size shows little, and it's their changes between members that test them. The runs have a frozen core, and on our test molecules r²SCAN's 2p shifts of Al, Si, P and S were on average 6 to 7% larger than all-electron PySCF's, by up to 0.6 eV, and some metals' were off by as large a share or more. A small shift whose initial- and final-state parts nearly cancel can be off by a larger one. A member with unlike atoms of an element gives the sort that its note names. Unless the quantity names an element, that atom can be of another element from one member to the next, as the one that binds comes first. Outside metals each face has its own zero, its vacuum level, so a change of binding energy between faces includes that of their potentials, and spectra wouldn't show it as it stands. Members can differ in their site and coverage, and their own records have the known errors."], "members": [{"member": "Zr(NMe2)4", "note": "1s of C in C8H25N4Zr, bonded to 3 H and N; its sort is unchecked against measurements", "r²SCAN": 290.33, "HSE06": 290.37, "PBEsol": 290.25}, {"member": "ZrCp(NMe2)3", "note": "1s of C in C11H24N3Zr, bonded to 3 H and N; its sort is unchecked against measurements", "r²SCAN": 290.14, "HSE06": 290.16, "PBEsol": 290.11}], "agreement": {"margin": 0.1, "all methods": {"on_each_member's_sign": {"agree": 2, "disagree": 0}, "on_each_pair's_order": {"agree": 1, "disagree": 0}}, "HSE06 against r²SCAN": {"on_each_member's_sign": {"agree": 2, "disagree": 0}, "on_each_pair's_order": {"agree": 1, "disagree": 0}, "mean_difference": 0.03, "mean_absolute_difference_as_percent_of_the_mean_size": 0.0, "mean_absolute_difference_in_changes_between_members_as_percent_of_their_mean_size": 10.5}, "PBEsol against r²SCAN": {"on_each_member's_sign": {"agree": 2, "disagree": 0}, "on_each_pair's_order": {"agree": 1, "disagree": 0}, "mean_difference": -0.055, "mean_absolute_difference_as_percent_of_the_mean_size": 0.0, "mean_absolute_difference_in_changes_between_members_as_percent_of_their_mean_size": 26.3}}}]}